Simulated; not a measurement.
{"formula": "IrGa5", "space_group": "I4/mcm", "property": "orbital make-up of the electronic states", "method": {"name": "r²SCAN, with Löwdin's projections of the states", "program": "our DFT code", "known_error": "In our tests on 61 crystals, our DFT code and VASP agreed within 0.05 eV on a centre and 1 point on a share nine times in ten, but another choice of orbitals often changes a share by 10 to 60% of itself, and typically moves a centre by 0.1 eV, or by 0.3 for an early metal's d and 0.7 for a metal's p."}, "notes": ["Our DFT code projects the states on free atoms' orbitals, made orthogonal by Löwdin's method, and our own script averages over energy, so counts and shares are approximate.", "A shell's centre is the mean energy of the middle 80% of its filled states, over all its element's atoms, and its marks are the means around their 10% and 90% points. Its count includes its share of the bonds, so a formally empty shell has one too.", "Energies are from the Fermi level, and states are counted down to −12 eV, or −17 for Ga 4s and Ga 4p. A shell may have gaps between its marks, so its centre is a mean and needn't be a level. Weight in a distant band can pull a mark far out, and the centre too.", "Densities of states are of both spins, and are converged to about 5%, except beside narrow peaks and in dips. Those at the Fermi level are averaged over about 0.1 eV, so beside a steep edge they take in its tail.", "The rest of the states lies in shells that aren't named, such as most elements' outer s, or in no orbital, as between the atoms. Most metals' empty p shells aren't projected on, so their neighbours' counts and shares take in part of that weight.", "These states are calculated without spin–orbit coupling, which would split Ir 5d."], "structure": {"cell": {"a": 6.509, "c": 9.559}, "sites": [["Ir", "4a", 0, 0, 0.25], ["Ga", "4c", 0, 0, 0], ["Ga", "16l", 0.1494, 0.6494, 0.1429]], "relaxed_in": "r²SCAN", "starting_structure": "a calculated one, made by putting other elements into a structure from the Materials Project or the Crystallography Open Database and relaxing it with the learned potential PET-OMat"}, "values": {"filled_shells": {"Ir 5d": {"electrons_per_atom": 8.0, "centre_eV": -3.35, "lower_mark_eV": -5.7, "upper_mark_eV": -1.3}, "Ga 4s": {"electrons_per_atom": 1.1, "centre_eV": -6.26, "lower_mark_eV": -10.2, "upper_mark_eV": -1.4}, "Ga 4p": {"electrons_per_atom": 2.0, "centre_eV": -4.05, "lower_mark_eV": -9.0, "upper_mark_eV": -0.7}}, "states_at_the_fermi_level_per_eV_per_atom": 0.32, "mean_states_per_eV_per_atom_in_ranges_from_the_fermi_level": {"−1.5 to 0 eV": 0.44, "−0.3 to 0 eV": 0.35, "0 to 0.3 eV": 0.24, "0 to 1.5 eV": 0.18}, "shares_at_the_fermi_level_percent": {"Ga 4p": 67, "Ga 4s": 18, "Ir 5d": 11, "the rest": 3}, "states_at_the_fermi_level_per_eV_per_atom_of_its_element": {"Ir 5d": 0.21, "Ga 4s": 0.071, "Ga 4p": 0.26}}, "ground_state": {"method": "r²SCAN", "program": "our DFT code", "energy_above_hull_meV_per_atom": 2, "magnetic_order": "none"}, "notes_on_the_results": {"notes": ["Within 1.5 eV of the Fermi level the density of states, per eV and atom and averaged over about 0.1 eV, is highest (0.55) at −0.95 eV. Within 1.5 eV of the Fermi level it is lowest (0.12) at +1.00 eV."]}, "run_times": {"this_property": ["Our DFT code, r²SCAN single point with density of states (12 atoms, 8×8×8 k-mesh, 14×14×14 k-mesh for the density of states): 31 s on 16 vCPUs (AMD EPYC)."]}}